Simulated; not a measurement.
{"formula": "Y2ZnGa2", "space_group": "P4/mbm", "property": "electric field gradients and quadrupole couplings", "method": {"name": "r²SCAN", "program": "dft", "known_error": "In our tests on 74 crystals, 83 quadrupole couplings of various elements lay typically 10% from the measured ones, and within 25% four times in five, though small ones can be far off."}, "notes": ["The gradients are for atoms at rest. Vzz is the tensor's principal value of largest size. A coupling is the size of eQVzz/h, for the isotope's tabulated quadrupole moment Q (Stone, IAEA, INDC(NDS)-0833, 2021)."], "caution": "Some of these results are doubtful; see the notes after them.", "structure": {"cell": {"a": 6.918, "c": 4.495}, "sites": [["Y", "4g", 0.1715, 0.6715, 0], ["Zn", "2b", 0, 0, 0.5], ["Ga", "4h", 0.367, 0.867, 0.5]], "relaxed_in": "r²SCAN", "starting_structure": "a calculated one from the Alexandria database"}, "values": {"sites": {"Y": {"Vzz_1e21_V_per_m2": -5.71, "asymmetry": 0.5}, "Zn": {"Vzz_1e21_V_per_m2": -0.39, "asymmetry": 0.0, "isotope": "67Zn", "quadrupole_coupling_size_MHz": 1.16, "highest_NQR_line_MHz": 0.348}, "Ga": {"Vzz_1e21_V_per_m2": -10.3, "asymmetry": 0.41, "Vzz_axis": "along c", "isotope": "69Ga", "quadrupole_coupling_size_MHz": 42.6, "highest_NQR_line_MHz": 21.9}}}, "ground_state": {"method": "r²SCAN", "program": "dft", "energy_above_hull_meV_per_atom": 89, "magnetic_order": "none"}, "notes_on_the_results": {"notes": ["By Löwdin's projections, Ga's p orbital along the axis of Vzz holds 1.04 electrons, and the two across it 0.82 each on average. These counts move charge from anions to cations, so they compare only between sites with like neighbours, and to about 0.03 electron. In our tests such counts followed large changes of a gradient, but not always those of about 10%.", "At Y and Zn, a coarser mesh of k-points may change the gradient by up to a quarter, or by 0.04 × 10²¹ V/m² where it is small.", "The remaining notes are on the crystal's structure and ground state.", "Another structure of this formula, one from Alexandria in space group C2/m, lies 66 meV per atom below the crystal."]}, "run_times": {"this_property": ["r²SCAN single point with electric field gradients, 2 runs (10 atoms): 11 s (1,800 k-points) and 19 s (882 k-points) on 16 vCPUs.", "r²SCAN single point (10 atoms, 400 k-points): 47 s on 4 vCPUs (Intel Xeon).", "Together these used 11 vCPU-minutes."]}}